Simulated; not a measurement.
{"formula": "Ca3Zr2O7", "space_group": "Cmcm", "property": "phonon spectrum", "method": {"name": "harmonic phonons by finite displacements in r²SCAN", "program": "Our DFT code for the forces and phonopy 4.13 for the interpolation, with our own scripts for the force constants and sums", "known_error": "In our tests of r²SCAN, 11 of 136 crystals with a measured structure had an imaginary mode, and in 7 crystals whose lowest mode was at 20i to 73i cm⁻¹, VASP's lay within 9 cm⁻¹ of it."}, "notes": ["The force constants are from frozen waves at 6 distinct wavevectors, on a superlattice that is at least 11 Å across.", "The LO–TO splitting is from Born charges and ε∞ found by perturbation theory in our DFT code with r²SCAN.", "The zone's boundary is listed only where a wave doubles the cell.", "The dispersion's lines are in the reciprocal axes of the conventional cell, and run from Γ up to the wave that doubles the primitive cell. A point with * is interpolated, which is least sure for the lowest branches, and can make a real mode imaginary. At ζ = 0 the longitudinal modes have their shift for that direction.", "A negative frequency is an imaginary one.", "Wavevectors q are in the reciprocal axes of the conventional cell.", "The remaining notes are on the crystal's structure and ground state.", "The gap in r²SCAN is typically 20 to 30% too narrow, by our tests."], "caution": "Some of these results are doubtful; see the notes after them.", "structure": {"cell": {"a": 19.847, "b": 5.753, "c": 5.738}, "sites": [["Ca", "4c", 0, 0.2217, 0.25], ["Ca", "8g", 0.1923, 0.2435, 0.25], ["Zr", "8g", 0.1014, 0.745, 0.25], ["O", "4c", 0, 0.6296, 0.25], ["O", "8e", 0.0763, 0, 0], ["O", "8e", 0.3726, 0, 0], ["O", "8g", 0.2008, 0.8529, 0.25]], "relaxed_in": "r²SCAN", "starting_structure": "a calculated one from the Materials Project"}, "values": {"has_imaginary_modes": true, "most_imaginary_frequency_cm-1": -143, "most_imaginary_at": "Γ", "highest_frequency_cm-1": 787, "optical_frequencies_at_gamma_cm-1": [-143, -126, -90, -67, -49, 95, 97, 101, 144, 146, 154, 156, 167, 172, 181, 182, 189, 190, 191, 191, 194, 211, 214, 220, 225, 229, 234, 236, 237, 240, 242, 262, 267, 268, 278, 282, 302, 305, 312, 316, 323, 345, 345, 357, 361, 378, 382, 387, 391, 404, 426, 431, 435, 448, 458, 470, 490, 496, 502, 524, 531, 549, 553, 579, 581, 623, 693, 784, 787], "frequencies_at_zone_boundary_cm-1": {"q = (1, 0, 0)": [-139, -133, -80, -73, -36, 61, 61, 67, 78, 96, 102, 135, 136, 136, 149, 166, 173, 180, 183, 190, 196, 199, 199, 200, 211, 214, 220, 223, 230, 236, 237, 242, 243, 247, 250, 254, 267, 271, 302, 306, 306, 313, 327, 339, 343, 347, 363, 378, 385, 389, 390, 410, 410, 419, 419, 450, 451, 464, 470, 496, 502, 515, 536, 549, 554, 579, 581, 621, 690, 710, 784, 787], "q = (1/2, 1/2, 0)": [-116, -115, -83, -83, -53, 55, 86, 97, 119, 123, 126, 127, 132, 138, 139, 142, 155, 155, 162, 167, 172, 174, 195, 202, 209, 216, 231, 234, 242, 242, 248, 255, 265, 267, 268, 271, 279, 287, 298, 310, 313, 315, 320, 326, 332, 334, 352, 357, 364, 365, 387, 388, 416, 418, 459, 460, 462, 477, 503, 504, 516, 523, 535, 540, 563, 564, 576, 578, 741, 745, 769, 778], "q = (1, 0, 1/2)": [51, 51, 73, 73, 78, 78, 105, 105, 121, 121, 142, 142, 155, 155, 156, 156, 156, 156, 172, 172, 190, 190, 195, 195, 220, 220, 239, 239, 241, 241, 261, 261, 267, 267, 285, 285, 288, 288, 296, 296, 303, 303, 324, 324, 354, 354, 369, 369, 376, 376, 388, 388, 406, 406, 426, 426, 441, 441, 495, 495, 520, 520, 551, 551, 566, 566, 571, 571, 750, 750, 757, 757], "q = (1/2, 1/2, 1/2)": [60, 60, 81, 81, 113, 113, 119, 119, 123, 123, 138, 138, 142, 142, 150, 150, 155, 155, 164, 164, 173, 173, 175, 175, 197, 197, 209, 209, 229, 229, 246, 246, 265, 265, 272, 272, 285, 285, 296, 296, 312, 312, 333, 333, 348, 348, 356, 356, 369, 369, 389, 389, 437, 437, 444, 444, 458, 458, 496, 496, 512, 512, 525, 525, 553, 553, 562, 562, 749, 749, 751, 751], "q = (0, 0, 1/2)": [72, 72, 75, 75, 80, 80, 93, 93, 114, 114, 134, 134, 138, 138, 155, 155, 160, 160, 176, 176, 181, 181, 219, 219, 221, 221, 244, 244, 253, 253, 269, 269, 278, 278, 279, 279, 281, 281, 296, 296, 315, 315, 316, 316, 324, 324, 365, 365, 369, 369, 394, 394, 417, 417, 429, 429, 437, 437, 478, 478, 528, 528, 555, 555, 564, 564, 570, 570, 752, 752, 754, 754]}, "dispersion_cm-1": {"(ζ, 0, 0)": {"ζ = 0": [-143, -126, -90, -67, -49, 0, 0, 0, 95, 97, 101, 144, 146, 154, 156, 167, 172, 181, 182, 190, 191, 191, 192, 194, 214, 220, 225, 229, 232, 236, 237, 240, 242, 248, 262, 267, 268, 278, 282, 303, 305, 312, 316, 343, 345, 345, 357, 378, 382, 387, 391, 404, 426, 426, 431, 435, 448, 458, 470, 496, 502, 524, 531, 549, 553, 579, 581, 623, 688, 710, 784, 787], "ζ = 1/2*": [-141, -129, -85, -71, -42, 34, 35, 61, 88, 94, 96, 141, 144, 145, 166, 169, 172, 173, 175, 182, 190, 195, 200, 206, 209, 220, 223, 229, 230, 236, 237, 238, 246, 248, 255, 258, 268, 270, 296, 305, 305, 313, 323, 338, 344, 348, 360, 378, 385, 386, 390, 407, 420, 420, 427, 440, 449, 462, 473, 496, 502, 518, 534, 549, 553, 579, 581, 622, 689, 710, 784, 787], "ζ = 1": [-139, -133, -80, -73, -36, 61, 61, 67, 78, 96, 102, 135, 136, 136, 149, 166, 173, 180, 183, 190, 196, 199, 199, 200, 211, 214, 220, 223, 230, 236, 237, 242, 243, 247, 250, 254, 267, 271, 302, 306, 306, 313, 327, 339, 343, 347, 363, 378, 385, 389, 390, 410, 410, 419, 419, 450, 451, 464, 470, 496, 502, 515, 536, 549, 554, 579, 581, 621, 690, 710, 784, 787]}, "(0, ζ, 0)": {"ζ = 0": [-143, -126, -90, -67, -49, 0, 0, 0, 95, 97, 101, 144, 146, 154, 157, 167, 172, 181, 182, 189, 190, 191, 194, 203, 211, 215, 220, 225, 229, 234, 236, 237, 240, 242, 262, 268, 274, 278, 302, 305, 312, 316, 323, 330, 345, 357, 361, 365, 378, 387, 391, 404, 426, 431, 435, 448, 458, 470, 475, 490, 496, 502, 525, 531, 549, 579, 581, 623, 693, 727, 787, 787], "ζ = 1/2*": [-116, -115, -83, -83, -53, 55, 84, 103, 114, 121, 126, 130, 130, 133, 139, 144, 155, 160, 162, 171, 172, 175, 188, 195, 209, 229, 230, 233, 243, 244, 244, 250, 264, 268, 269, 273, 278, 286, 300, 308, 316, 316, 319, 324, 327, 340, 351, 357, 363, 365, 387, 388, 417, 417, 455, 459, 468, 485, 487, 513, 516, 523, 533, 541, 563, 564, 576, 577, 741, 745, 769, 777], "ζ = 1": [-139, -133, -80, -73, -36, 61, 61, 67, 78, 96, 102, 135, 136, 136, 149, 166, 173, 180, 183, 190, 196, 199, 199, 200, 211, 214, 220, 223, 230, 236, 237, 242, 243, 247, 250, 254, 267, 271, 302, 306, 306, 313, 327, 339, 343, 347, 363, 378, 385, 389, 390, 410, 410, 419, 419, 450, 451, 464, 470, 496, 502, 515, 536, 549, 554, 579, 581, 621, 690, 710, 784, 787]}, "(0, 0, ζ)": {"ζ = 0": [-130, -126, -67, -49, 0, 0, 0, 89, 95, 97, 101, 144, 146, 154, 156, 167, 176, 181, 182, 189, 190, 191, 191, 194, 211, 214, 220, 225, 229, 234, 237, 240, 242, 262, 267, 268, 278, 282, 302, 305, 312, 316, 323, 345, 345, 357, 361, 369, 378, 382, 387, 391, 404, 426, 431, 435, 448, 458, 470, 490, 496, 524, 531, 549, 553, 572, 579, 623, 693, 709, 784, 787], "ζ = 1/4*": [-87, -84, -37, -22, 57, 62, 84, 92, 109, 122, 132, 142, 148, 150, 154, 158, 162, 178, 181, 185, 188, 190, 198, 205, 214, 216, 222, 229, 233, 241, 241, 245, 263, 268, 279, 283, 289, 291, 297, 302, 308, 311, 326, 336, 344, 345, 351, 361, 378, 382, 385, 394, 404, 426, 427, 436, 441, 450, 473, 484, 513, 531, 534, 553, 556, 568, 575, 601, 710, 726, 776, 780], "ζ = 1/2": [72, 72, 75, 75, 80, 80, 93, 93, 114, 114, 134, 134, 138, 138, 155, 155, 160, 160, 176, 176, 181, 181, 219, 219, 221, 221, 244, 244, 253, 253, 269, 269, 278, 278, 279, 279, 281, 281, 296, 296, 315, 315, 316, 316, 324, 324, 365, 365, 369, 369, 394, 394, 417, 417, 429, 429, 437, 437, 478, 478, 528, 528, 555, 555, 564, 564, 570, 570, 752, 752, 754, 754]}}, "density_of_states": {"bin_width_cm-1": 40, "percent_of_modes": [1, 3, 6, 10, 10, 8, 9, 8, 8, 6, 4, 5, 4, 6, 3, 0, 0, 1, 3, 2], "percent_imaginary": 3.7}, "mean_frequency_cm-1": null, "zero_point_energy_meV_per_atom": null, "vibrational_entropy_J_per_K_mol_atoms": null, "isochoric_heat_capacity_J_per_K_mol_atoms": null}, "ground_state": {"method": "r²SCAN", "program": "our DFT code", "energy_above_hull_meV_per_atom": 61, "magnetic_order": "none"}, "notes_on_the_results": {"notes": ["There are imaginary modes at 3 of the 6 wavevectors that were calculated. The lowest calculated mode is 143i cm⁻¹ at Γ. It has 63% of its kinetic energy on O and 37% on Ca, and moves the atoms mostly along c. O moves furthest. So the crystal would distort at 0 K, unless zero-point motion prevents it. Heat can make such a structure stable, which harmonic phonons can't show.", "The optical frequencies at Γ are without the shift of the longitudinal modes, which takes none above the highest.", "The sums over the modes don't count as values, since they need every mode to be real. With every imaginary mode, which is 3.7% of all, taken as a real one of the same size, the sums over the zone give a mean frequency of 311 cm⁻¹, a zero-point energy of 57.8 meV per atom, and at 298 K an entropy of 22.5 and a heat capacity of 20.2 J/(K·mol of atoms). The lowest gap in the spectrum runs from 623 to 688 cm⁻¹.", "The remaining notes are on the crystal's structure and ground state.", "Another structure of this formula, one built by analogy in space group Cmc2_1, lies 37 meV per atom below the crystal."]}, "run_times": {"this_property": ["Our DFT code, r²SCAN single point (24 atoms, 48 k-points): 21 s on 4 vCPUs (AMD EPYC).", "Our DFT code, r²SCAN single point, 96 runs: from 9 s (24 atoms, 48 k-points) to 35 s (48 atoms, 24 k-points) on 16 vCPUs (AMD EPYC), summing to 34 min.", "Our DFT code, r²SCAN DFPT permittivity and Born charges with their ground state (24 atoms, 32 k-points, further k-points of its own for the field's response): 25 s on 16 vCPUs (AMD EPYC).", "phonopy, phonon spectrum and thermal properties from given force constants (24 atoms): 5 s on 4 vCPUs (AMD EPYC).", "phonopy, phonon density of states from given force constants (24 atoms): 2 s on 4 vCPUs (AMD EPYC).", "phonopy, phonon dispersion from given force constants (24 atoms): 2 s on 4 vCPUs (AMD EPYC).", "Together these used 9.3 vCPU-hours."]}}